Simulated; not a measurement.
{"formula": "PdGa", "space_group": "P2_13", "property": "electric field gradients and quadrupole couplings", "method": {"name": "r²SCAN", "program": "dft", "known_error": "In our tests on 74 crystals, 83 quadrupole couplings of various elements lay typically 10% from the measured ones, and within 25% four times in five, though small ones can be far off."}, "notes": ["The gradients are for atoms at rest. Vzz is the tensor's principal value of largest size. A coupling is the size of eQVzz/h, for the isotope's tabulated quadrupole moment Q (Stone, IAEA, INDC(NDS)-0833, 2021)."], "caution": "The crystal's structure or ground state is in some doubt; see the notes after the results.", "structure": {"cell": {"a": 4.905}, "sites": [["Pd", "4a", 0.3581, 0.3581, 0.3581], ["Ga", "4a", 0.6571, 0.6571, 0.6571]], "relaxed_in": "r²SCAN", "starting_structure": "a measured one from the Crystallography Open Database"}, "values": {"sites": {"Pd": {"Vzz_1e21_V_per_m2": null}, "Ga": {"Vzz_1e21_V_per_m2": -5.89, "asymmetry": 0.0, "Vzz_axis": "along ⟨111⟩ (towards a neighbouring Pd)", "isotope": "69Ga", "quadrupole_coupling_size_MHz": 24.4, "highest_NQR_line_MHz": 12.2}}}, "ground_state": {"method": "r²SCAN", "program": "dft", "energy_above_hull_meV_per_atom": 0, "magnetic_order": "none"}, "notes_on_the_results": {"notes": ["In 10²¹ V/m², Vzz comes out as +0.88 (asymmetry 0.00) at Pd. That isn't given as a value, since it's what is left of large parts that cancel, on which our codes have disagreed.", "By Löwdin's projections, Ga's p orbital along the axis of Vzz holds 0.80 electrons, and the two across it 0.68 each on average. These counts move charge from anions to cations, so they compare only between sites with like neighbours, and to about 0.03 electron. So small an imbalance says little about the gradient.", "The remaining notes are on the crystal's structure and ground state.", "Learned potentials relaxed some other structures of this formula and put them higher, and DFT didn't calculate them, so one may still be lower."]}, "run_times": {"this_property": ["r²SCAN single point with electric field gradients (8 atoms, 3,456 k-points): 16 s on 16 vCPUs (AMD EPYC).", "r²SCAN single point with electric field gradients (8 atoms, 1,458 k-points): 15 s on 4 vCPUs (AMD EPYC).", "r²SCAN single point (8 atoms, 686 k-points): 12 s on 4 vCPUs (AMD EPYC).", "Together these used 6.1 vCPU-minutes."]}}